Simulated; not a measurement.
{"formula": "SrMgAu2Sn", "space_group": "I-4m2", "property": "electric field gradients and quadrupole couplings", "method": {"name": "r²SCAN", "program": "dft", "known_error": "These runs use's own PAW data, which differ from the ground state's."}, "notes": ["The gradients are for atoms at rest. Vzz is the tensor's principal value of largest size. A coupling is the size of eQVzz/h, for the isotope's tabulated quadrupole moment Q (Stone, IAEA, INDC(NDS)-0833, 2021).", "Spin–orbit coupling is left out, which can move the gradients at and beside Au and Sn. In our tests it moved some heavy elements' by next to nothing, and Bi's in Bi₂Se₃ by over half."], "caution": "Some of these results are doubtful; see the notes after them.", "structure": {"cell": {"a": 4.474, "c": 12.065}, "sites": [["Sr", "2a", 0, 0, 0], ["Mg", "2c", 0, 0.5, 0.25], ["Au", "4e", 0, 0, 0.3862], ["Sn", "2d", 0, 0.5, 0.75]], "relaxed_in": "r²SCAN", "starting_structure": "a calculated one from the Alexandria database"}, "values": {"sites": {"Sr": {"Vzz_1e21_V_per_m2": 4.49, "asymmetry": 0.0, "isotope": "87Sr", "quadrupole_coupling_size_MHz": 33.1, "highest_NQR_line_MHz": 5.52}, "Mg": {"Vzz_1e21_V_per_m2": 0.44, "asymmetry": 0.0, "isotope": "25Mg", "quadrupole_coupling_size_MHz": 2.12, "highest_NQR_line_MHz": 0.635}, "Au": {"Vzz_1e21_V_per_m2": 22.4, "asymmetry": 0.25, "Vzz_axis": "at right angles to c", "isotope": "197Au", "quadrupole_coupling_size_MHz": 297, "highest_NQR_line_MHz": 150}, "Sn": {"Vzz_1e21_V_per_m2": null}}}, "ground_state": {"method": "r²SCAN", "program": "dft", "energy_above_hull_meV_per_atom": 74, "magnetic_order": "none"}, "notes_on_the_results": {"notes": ["In 10²¹ V/m², Vzz comes out as −0.2 (asymmetry 0.00) at Sn. That isn't given as a value, since it changes much with the k-points.", "By Löwdin's projections in the DFT code, Au's d orbitals hold 9.70 electrons, and dxy + dx²−y² − (dxz + dyz)/2 − dz² is −0.02, with z along the axis of Vzz. These counts move charge from anions to cations, so they compare only between sites with like neighbours, and to about 0.03 electron. A positive imbalance makes Vzz more positive, but uneven p orbitals, which aren't counted, often outweigh it.", "The gradient at Au is less sure than the known error says. Those of linear gold(I) were 11 to 38% too small, and those of square-planar gold(III) up to 1.9 mm/s off, most of all where the measured one is near zero.", "At Sr and Mg, a coarser mesh of k-points may change the gradient by up to a quarter, or by 0.04 × 10²¹ V/m² where it is small."]}, "run_times": {"this_property": ["r²SCAN single point with electric field gradients (5 atoms, 3,888 k-points): 2.1 min on 4 vCPUs (Intel Xeon).", "r²SCAN single point with electric field gradients on a coarser k-mesh as a check (5 atoms, 1,600 k-points): 25 s on 4 vCPUs (Intel Xeon).", "r²SCAN single point (5 atoms, 864 k-points): 23 s on 4 vCPUs (AMD EPYC).", "Together these used 12 vCPU-minutes."]}}